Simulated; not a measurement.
{"formula": "TaMnPt6", "space_group": "P4/mmm", "property": "relaxed structure and formation energy", "method": {"name": "r²SCAN", "program": "our DFT code", "known_error": "On magnetic metals in our tests, it missed measured formation enthalpies by 0.08 eV per atom and volumes by 2% on average. Its competing phases and elements may have used any of our builds. Put on one zero, their energies agreed within 0.13 meV per atom in nine of ten, but about one magnetic run in fifty ended in another state."}, "notes": ["A learned potential took the relaxation's first steps, and DFT finished it. No distortion of lower symmetry was looked for, except any that an order of spins or orbitals brings, so the crystal may be unstable against one.", "The values with spin–orbit coupling rest on a further run, with no atom moved and the spins started along c. All the others leave it out. In our tests on six compounds, our DFT code and VASP differed by 0.01 eV per atom on average in the coupling's effect on the formation energy.", "The hull is built from a list of measured and predicted phases of these elements, in the same method. Most of those were relaxed by a learned potential and then loosely by DFT, which in a few left the potential's cell as it was.", "In our tests the cohesive energies of 22 transition metals missed by 0.4 eV per atom on average, and a compound carries its elements' errors in proportion.", "The states at the Fermi level are averaged over about 0.1 eV.", "A label such as Pt1 counts that element's sites, in the structure's order.", "The formation energy is relative to bcc Ta, antiferromagnetic δ-Mn (lower in r²SCAN than its usual form) and fcc Pt.", "r²SCAN can give a metal moments that are too large, or that the real one lacks, and can choose the wrong order."], "caution": "Some of these results are doubtful; see the notes after them.", "values": {"formation_energy_eV_per_atom": -0.683, "energy_above_hull_meV_per_atom": 12, "cohesive_energy_eV_per_atom": 6.34, "band_gap_eV": 0.0, "states_at_fermi_level_per_eV_per_atom": 0.46, "unenhanced_sommerfeld_coefficient_mJ_per_K2_per_mol_of_atoms": 1.08, "density_g_per_cm3": 19.03, "volume_Å3_per_atom": 15.34, "magnetic_order": "ferromagnetic", "kind_of_order_is_decided_in_this_method": true, "net_moment_μB_per_formula_unit": 4.97, "formation_energy_with_spin_orbit_eV_per_atom": -0.661, "band_gap_with_spin_orbit_eV": 0.0, "states_at_fermi_level_with_spin_orbit_per_eV_per_atom": 0.45, "dimensions_of_bonding": 3, "is_polar": false, "nearest_neighbours_Å": {"Pt–Pt": 2.76, "Ta–Pt": 2.76, "Mn–Pt": 2.8}, "neighbours": {"Ta": "12 Pt (8 at 2.76 and 4 at 2.80 Å) [cuboctahedron]", "Mn": "12 Pt (4 at 2.80 and 8 at 2.81 Å) [cuboctahedron]", "Pt1": "8 Pt at 2.76 Å and 4 Ta at 2.80 Å [cuboctahedron]", "Pt2": "4 Mn at 2.80 Å and 8 Pt at 2.81 Å [cuboctahedron]", "Pt3": "2 Ta at 2.76 Å, 8 Pt (2 at 2.76, 4 at 2.80 and 2 at 2.81 Å) and 2 Mn at 2.81 Å [cuboctahedron]"}, "shortest_distances_of_other_pairs_Å": {"Ta–Mn": 3.92, "Ta–Ta": 3.96, "Mn–Mn": 3.96}, "lowest_mixture_of_other_formulas": [{"formula": "TaMn2Pt9", "space_group": "P4/mmm", "share_of_atoms": 0.75, "formation_energy_eV_per_atom": -0.619, "structure_is_from": "Alexandria"}, {"formula": "TaPt3", "space_group": "P2_1/m", "share_of_atoms": 0.25, "formation_energy_eV_per_atom": -0.769, "structure_is_from": "the Materials Project"}], "energy_above_that_mixture_meV_per_atom": -27}, "structure": {"cell": {"a": 3.956, "c": 7.838}, "sites": [["Ta", "1a", 0, 0, 0], ["Mn", "1b", 0, 0, 0.5], ["Pt", "1c", 0.5, 0.5, 0], ["Pt", "1d", 0.5, 0.5, 0.5], ["Pt", "4i", 0, 0.5, 0.2461]], "relaxed_in": "r²SCAN", "before_relaxation": {"source": "a calculated one from the Alexandria database", "space_group": "P4/mmm", "cell": {"a": 3.977, "c": 7.905}, "sites": [["Ta", "1a", 0, 0, 0], ["Mn", "1b", 0, 0, 0.5], ["Pt", "1c", 0.5, 0.5, 0], ["Pt", "1d", 0.5, 0.5, 0.5], ["Pt", "4i", 0, 0.5, 0.247]]}}, "notes_on_the_results": {"notes": ["The crystal lies 12 meV per atom above another structure of this formula, one built by analogy with a form of TaFePt₆, in space group P4/mmm too but with its atoms arranged differently. That structure has a formation energy of −0.695 eV per atom and 15.3 Å³ per atom, and is listed with 8 atoms in its primitive cell. On its own mesh of k-points, that structure's gap is zero in r²SCAN.", "The relaxed crystal is itself among the listed phases, one from Alexandria."]}, "run_times": {"relaxation_and_ground_state": ["The learned potential PET-OMat, first guess at the structure, which DFT may not use (8 atoms): 10 s on 4 vCPUs (AMD EPYC).", "Our DFT code, r²SCAN single point, 11 runs (spin-polarised): from 8 s (8 atoms, 64 k-points) to 49 s (8 atoms, 1,152 k-points) on 4 vCPUs, summing to 4.0 min.", "Our DFT code, r²SCAN single point, 4 runs (spin-polarised): from 8 s (16 atoms, 192 k-points, light settings) to 79 s (32 atoms, 288 k-points) on 16 vCPUs, summing to 2.4 min.", "Our DFT code, r²SCAN single point (32 atoms, 216 k-points, spin-polarised, light settings): 5 s on one H100 GPU.", "Our DFT code, r²SCAN relaxation (8 atoms, 294 k-points, spin-polarised, 4 steps): 16 s on 4 vCPUs (Intel Xeon 6975P-C).", "Our DFT code, r²SCAN single point with band energies (8 atoms, 1,152 k-points, bands at 186 k-points, spin-polarised): 48 s on 4 vCPUs (Intel Xeon 6975P-C).", "Our DFT code, r²SCAN single point with density of states (8 atoms, 144 k-points, 1,152-point k-mesh for the density of states, spin-polarised): 21 s on 4 vCPUs (Intel Xeon 6975P-C).", "Our DFT code, r²SCAN+SOC single point with density of states (8 atoms, 144 k-points, 1,152-point k-mesh for the density of states): 95 s on 4 vCPUs (Intel Xeon Platinum 8375C).", "Together these used 66 vCPU-minutes and 5 s of an H100."]}}